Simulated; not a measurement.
{"formula": "BeZnSi2P4", "space_group": "I-4", "property": "point defect", "of": {"defect": "Al on Si's site", "site": ["Si", "2b", 0, 0, 0.5]}, "method": {"name": "r²SCAN supercell at one k-point, searched from several starting structures in PBEsol, corrected for its size, and set against HSE06's band edges", "program": "VASP 6.6.1, with our DFT code for the band edges and the permittivity, and pydefect 0.10.1 for the correction", "known_error": "Twenty-four acceptors' levels were 0.26 eV from measured ones on average, and mostly too deep; formation energies were 0.5 eV off for Schottky and Frenkel pairs, nearly all in halides, and a like calculation of neutral oxygen vacancies was 0.8 eV off."}, "notes": ["Charges from +1 to −1 were calculated, in a supercell of 48 atoms whose images lie 9.8 Å apart. There, at one mean-value k-point, away from Γ, VASP relaxed nine defect structures with PBEsol, and then, with r²SCAN, the best at each charge that the defect held. A relaxation stops, often at its first step in the second functional, once it is predicted to gain under 4 meV more in the first or 8 meV in the second, and that gain is counted. One that runs out of steps may have up to 50 meV left. The size correction (after Kumagai and Oba) uses a static permittivity of 10.5 to 10.8 by axis. Of two sites it is on the one that is lowest at a charge of −1, by 0.19 eV in PBEsol. Its other charges were started only there, and on another site its levels may differ.", "Only the nearest neighbours are listed, so longer bonds may be left out.", "The remaining notes are on the crystal's structure and ground state.", "The gap in r²SCAN is typically 20 to 30% too narrow, by our tests."], "values": {"host_band_gap_eV": 1.97, "stable_charges": [0, -1], "transition_levels": [{"charges": "0/-1", "above_valence_band_eV": 0.07, "below_conduction_band_eV": 1.9, "kind": "shallow acceptor"}], "formation_energy_with_fermi_level_at_valence_band_top_eV": {"0": 1.1, "-1": 1.17}, "formation_energy_with_fermi_level_in_mid_gap_eV": 0.18, "growth_for_these_energies": {"favours_the_defect": "most", "chemical_potentials_from_elements_at_0_K_eV": {"Al": -1.08, "Si": -0.61}, "in_equilibrium_with": ["the phases into which the crystal would decompose, in its place", "solid BeSiP₂ from the Materials Project", "solid ZnSiP₂ from the Materials Project", "solid AlP from the Materials Project", "solid BeP₂ from the Materials Project", "solid Zn₃P₂ from the Materials Project"]}}, "structure": {"cell": {"a": 5.242, "c": 10.356}, "sites": [["Be", "2a", 0, 0, 0], ["Zn", "2c", 0, 0.5, 0.25], ["Si", "2b", 0, 0, 0.5], ["Si", "2d", 0, 0.5, 0.75], ["P", "8g", 0.2372, 0.2519, 0.8803]], "relaxed_in": "r²SCAN", "starting_structure": "a calculated one from the Open Quantum Materials Database"}, "ground_state": {"method": "r²SCAN", "program": "our DFT code", "energy_above_hull_meV_per_atom": 10, "magnetic_order": "none"}, "notes_on_the_results": {"notes": ["Aligned by the mean electrostatic potential, HSE06's valence-band top lies 0.33 eV below r²SCAN's, and its conduction-band bottom 0.07 eV above r²SCAN's, whose gap is 1.58 eV with the supercell's settings. Unless it is said below, a deep level stays put while those edges move, so its depth changes by that edge's shift.", "The level (0/−1) is shallow: no deeper state of its hole was found by a search that began in PBEsol, and a hydrogen-like model with a calculated band mass of 0.57 free-electron masses binds it by roughly 0.069 eV.", "At a charge of −1, it has 4 P at 2.34 Å, where Si had 4 P at 2.26 Å.", "These energies put the crystal 10 meV per atom above its competing phases of other formulas, which is within the functional's error, so it is taken as level with them, which narrows the chemical potentials' range or fixes them.", "With the Fermi level less than 0.80 eV below the conduction-band bottom its energy is below zero, so it would form until it had pushed the Fermi level back."]}, "run_times": {"this_property": ["Our DFT code, r²SCAN single point (8 atoms, 75 k-points): 6 s on 4 vCPUs (AMD EPYC).", "Our DFT code, HSE06 single point with band energies (8 atoms, 75 k-points, bands at 4 k-points): 61 s on 16 vCPUs (AMD EPYC).", "Our DFT code, r²SCAN single point with band energies (8 atoms, 128 k-points, bands at 4 k-points): 9 s on 4 vCPUs (AMD EPYC).", "Our DFT code, r²SCAN DFPT Γ-point phonons, permittivity and Born charges with their ground state (8 atoms, 5×5×5 k-mesh, further k-points of its own for the field's response): 15 s on 16 vCPUs (AMD EPYC).", "pydefect, finite-size charge corrections, 8 runs: 2 to 3 s each on 4 vCPUs (AMD EPYC), summing to 22 s.", "Its runs, timed or not, include those on the perfect crystal, and any on an element, but not those behind its hull of competing phases."]}}